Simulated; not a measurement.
{"series": "exchange with a surface group, as the face changes (reaction: H₂(g) + CH₃* → H* + CH₄(g); crystal: InN; cover of the other sites: none; other atom's group: H; at a surface In atom)", "what_changes": "the face", "about": "These values are gathered from the members' own records, and the series may have further members that aren't given here. A pair of members is compared in the methods that have both. The methods disagree on it if two put it in opposite orders, each by more than any stated margin, and it's otherwise too close to tell if one is within that margin. Signs are counted likewise. A percentage is null where the mean size is within the margin. Agreement between methods doesn't show that they're right.", "quantities": [{"quantity": "the barrier from the lowest earlier minimum on the surface to the saddle, in eV", "methods_and_checks": ["Plane-wave PAW DFT on slabs in the DFT code, with no zero-point terms. A learned potential proposed the structures, r²SCAN+rVV10 converged them, and any other method is a single point on those. This sort of step hasn't been checked against measurements. Where 17 of our saddles' energies from the gas were set against experiments, mostly for small molecules on silicon and metals, r²SCAN+rVV10 was off by 0.38 eV on average (70% of their mean size), and too low in 16. On the same structures the error was 0.30 eV (55%) in rev-vdW-DF2, 0.28 eV (51%) in RPBE. RPBE has no dispersion term, so can put a state that dispersion binds, as it does a large adsorbed molecule, far too high. The methods' agreement is therefore also counted without it."], "members": [{"member": "(10-10)", "r²SCAN+rVV10": 1.05, "HSE06-D3(BJ)": 1.14, "rev-vdW-DF2": 1.1, "RPBE": 1.18}, {"member": "(11-20)", "r²SCAN+rVV10": 1.17, "HSE06-D3(BJ)": 1.27, "rev-vdW-DF2": 1.18, "RPBE": 1.31}], "agreement": {"margin": 0.03, "all methods but RPBE": {"on_each_member's_sign": {"agree": 2, "disagree": 0}, "on_each_pair's_order": {"agree": 1, "disagree": 0}}, "all methods": {"on_each_member's_sign": {"agree": 2, "disagree": 0}, "on_each_pair's_order": {"agree": 1, "disagree": 0}}, "HSE06-D3(BJ) against r²SCAN+rVV10": {"on_each_member's_sign": {"agree": 2, "disagree": 0}, "on_each_pair's_order": {"agree": 1, "disagree": 0}, "mean_difference": 0.095, "mean_absolute_difference_as_percent_of_the_mean_size": 8.6, "mean_absolute_difference_in_changes_between_members_as_percent_of_their_mean_size": 8.3}, "rev-vdW-DF2 against r²SCAN+rVV10": {"on_each_member's_sign": {"agree": 2, "disagree": 0}, "on_each_pair's_order": {"agree": 1, "disagree": 0}, "mean_difference": 0.03, "mean_absolute_difference_as_percent_of_the_mean_size": 2.7, "mean_absolute_difference_in_changes_between_members_as_percent_of_their_mean_size": 33.3}, "RPBE against r²SCAN+rVV10": {"on_each_member's_sign": {"agree": 2, "disagree": 0}, "on_each_pair's_order": {"agree": 1, "disagree": 0}, "mean_difference": 0.135, "mean_absolute_difference_as_percent_of_the_mean_size": 12.2, "mean_absolute_difference_in_changes_between_members_as_percent_of_their_mean_size": 8.3}}}, {"quantity": "the largest rise on the whole way from the reactants to the products, any desorption included, in eV", "methods_and_checks": ["Plane-wave PAW DFT on slabs in the DFT code, with no zero-point terms. A learned potential proposed the structures, r²SCAN+rVV10 converged them, and any other method is a single point on those. This sort of step hasn't been checked against measurements. Where 17 of our saddles' energies from the gas were set against experiments, mostly for small molecules on silicon and metals, r²SCAN+rVV10 was off by 0.38 eV on average (70% of their mean size), and too low in 16. On the same structures the error was 0.30 eV (55%) in rev-vdW-DF2, 0.28 eV (51%) in RPBE. RPBE has no dispersion term, so can put a state that dispersion binds, as it does a large adsorbed molecule, far too high. The methods' agreement is therefore also counted without it."], "members": [{"member": "(10-10)", "r²SCAN+rVV10": 1.05, "HSE06-D3(BJ)": 1.14, "rev-vdW-DF2": 1.1, "RPBE": 1.24}, {"member": "(11-20)", "r²SCAN+rVV10": 1.17, "HSE06-D3(BJ)": 1.27, "rev-vdW-DF2": 1.18, "RPBE": 1.4}], "agreement": {"margin": 0.03, "all methods but RPBE": {"on_each_member's_sign": {"agree": 2, "disagree": 0}, "on_each_pair's_order": {"agree": 1, "disagree": 0}}, "all methods": {"on_each_member's_sign": {"agree": 2, "disagree": 0}, "on_each_pair's_order": {"agree": 1, "disagree": 0}}, "HSE06-D3(BJ) against r²SCAN+rVV10": {"on_each_member's_sign": {"agree": 2, "disagree": 0}, "on_each_pair's_order": {"agree": 1, "disagree": 0}, "mean_difference": 0.095, "mean_absolute_difference_as_percent_of_the_mean_size": 8.6, "mean_absolute_difference_in_changes_between_members_as_percent_of_their_mean_size": 8.3}, "rev-vdW-DF2 against r²SCAN+rVV10": {"on_each_member's_sign": {"agree": 2, "disagree": 0}, "on_each_pair's_order": {"agree": 1, "disagree": 0}, "mean_difference": 0.03, "mean_absolute_difference_as_percent_of_the_mean_size": 2.7, "mean_absolute_difference_in_changes_between_members_as_percent_of_their_mean_size": 33.3}, "RPBE against r²SCAN+rVV10": {"on_each_member's_sign": {"agree": 2, "disagree": 0}, "on_each_pair's_order": {"agree": 1, "disagree": 0}, "mean_difference": 0.21, "mean_absolute_difference_as_percent_of_the_mean_size": 18.9, "mean_absolute_difference_in_changes_between_members_as_percent_of_their_mean_size": 33.3}}}, {"quantity": "the saddle's energy from the gas, in eV", "methods_and_checks": ["Plane-wave PAW DFT on slabs in the DFT code, with no zero-point terms. A learned potential proposed the structures, r²SCAN+rVV10 converged them, and any other method is a single point on those. This sort of step hasn't been checked against measurements. Where 17 of our saddles' energies from the gas were set against experiments, mostly for small molecules on silicon and metals, r²SCAN+rVV10 was off by 0.38 eV on average (70% of their mean size), and too low in 16. On the same structures the error was 0.30 eV (55%) in rev-vdW-DF2, 0.28 eV (51%) in RPBE. RPBE has no dispersion term, so can put a state that dispersion binds, as it does a large adsorbed molecule, far too high. The methods' agreement is therefore also counted without it."], "members": [{"member": "(10-10)", "r²SCAN+rVV10": 0.9, "HSE06-D3(BJ)": 0.96, "rev-vdW-DF2": 1.0, "RPBE": 1.24}, {"member": "(11-20)", "r²SCAN+rVV10": 1.03, "HSE06-D3(BJ)": 1.11, "rev-vdW-DF2": 1.1, "RPBE": 1.4}], "agreement": {"margin": 0.03, "all methods but RPBE": {"on_each_member's_sign": {"agree": 2, "disagree": 0}, "on_each_pair's_order": {"agree": 1, "disagree": 0}}, "all methods": {"on_each_member's_sign": {"agree": 2, "disagree": 0}, "on_each_pair's_order": {"agree": 1, "disagree": 0}}, "HSE06-D3(BJ) against r²SCAN+rVV10": {"on_each_member's_sign": {"agree": 2, "disagree": 0}, "on_each_pair's_order": {"agree": 1, "disagree": 0}, "mean_difference": 0.07, "mean_absolute_difference_as_percent_of_the_mean_size": 7.3, "mean_absolute_difference_in_changes_between_members_as_percent_of_their_mean_size": 15.4}, "rev-vdW-DF2 against r²SCAN+rVV10": {"on_each_member's_sign": {"agree": 2, "disagree": 0}, "on_each_pair's_order": {"agree": 1, "disagree": 0}, "mean_difference": 0.085, "mean_absolute_difference_as_percent_of_the_mean_size": 8.8, "mean_absolute_difference_in_changes_between_members_as_percent_of_their_mean_size": 23.1}, "RPBE against r²SCAN+rVV10": {"on_each_member's_sign": {"agree": 2, "disagree": 0}, "on_each_pair's_order": {"agree": 1, "disagree": 0}, "mean_difference": 0.355, "mean_absolute_difference_as_percent_of_the_mean_size": 36.8, "mean_absolute_difference_in_changes_between_members_as_percent_of_their_mean_size": 23.1}}}, {"quantity": "the adsorption energy, in eV", "methods_and_checks": ["Plane-wave PAW DFT on slabs in the DFT code, with no zero-point terms. A learned potential proposed the structures, r²SCAN+rVV10 converged them, and any other method is a single point on those. This sort of step hasn't been checked against measurements. Where 17 of our saddles' energies from the gas were set against experiments, mostly for small molecules on silicon and metals, r²SCAN+rVV10 was off by 0.38 eV on average (70% of their mean size), and too low in 16. On the same structures the error was 0.30 eV (55%) in rev-vdW-DF2, 0.28 eV (51%) in RPBE. RPBE has no dispersion term, so can put a state that dispersion binds, as it does a large adsorbed molecule, far too high. The methods' agreement is therefore also counted without it."], "members": [{"member": "(10-10)", "r²SCAN+rVV10": -0.16, "HSE06-D3(BJ)": -0.19, "rev-vdW-DF2": -0.1, "RPBE": 0.05}, {"member": "(11-20)", "r²SCAN+rVV10": -0.14, "HSE06-D3(BJ)": -0.16, "rev-vdW-DF2": -0.08, "RPBE": 0.09}], "agreement": {"margin": 0.03, "all methods but RPBE": {"on_each_member's_sign": {"agree": 2, "disagree": 0}, "on_each_pair's_order": {"agree": 0, "disagree": 0, "too_close_to_tell": 1}}, "all methods": {"on_each_member's_sign": {"agree": 0, "disagree": 2}, "on_each_pair's_order": {"agree": 0, "disagree": 0, "too_close_to_tell": 1}}, "HSE06-D3(BJ) against r²SCAN+rVV10": {"on_each_member's_sign": {"agree": 2, "disagree": 0}, "on_each_pair's_order": {"agree": 0, "disagree": 0, "too_close_to_tell": 1}, "mean_difference": -0.025, "mean_absolute_difference_as_percent_of_the_mean_size": 16.7, "mean_absolute_difference_in_changes_between_members_as_percent_of_their_mean_size": null}, "rev-vdW-DF2 against r²SCAN+rVV10": {"on_each_member's_sign": {"agree": 2, "disagree": 0}, "on_each_pair's_order": {"agree": 0, "disagree": 0, "too_close_to_tell": 1}, "mean_difference": 0.06, "mean_absolute_difference_as_percent_of_the_mean_size": 40.0, "mean_absolute_difference_in_changes_between_members_as_percent_of_their_mean_size": null}, "RPBE against r²SCAN+rVV10": {"on_each_member's_sign": {"agree": 0, "disagree": 2}, "on_each_pair's_order": {"agree": 0, "disagree": 0, "too_close_to_tell": 1}, "mean_difference": 0.22, "mean_absolute_difference_as_percent_of_the_mean_size": 146.7, "mean_absolute_difference_in_changes_between_members_as_percent_of_their_mean_size": null}}}, {"quantity": "the reaction energy, in eV", "methods_and_checks": ["Plane-wave PAW DFT on slabs in the DFT code, with no zero-point terms. A learned potential proposed the structures, r²SCAN+rVV10 converged them, and any other method is a single point on those. This sort of step hasn't been checked against measurements. Where 17 of our saddles' energies from the gas were set against experiments, mostly for small molecules on silicon and metals, r²SCAN+rVV10 was off by 0.38 eV on average (70% of their mean size), and too low in 16. On the same structures the error was 0.30 eV (55%) in rev-vdW-DF2, 0.28 eV (51%) in RPBE. RPBE has no dispersion term, so can put a state that dispersion binds, as it does a large adsorbed molecule, far too high. The methods' agreement is therefore also counted without it."], "members": [{"member": "(10-10)", "r²SCAN+rVV10": -0.38, "HSE06-D3(BJ)": -0.39, "rev-vdW-DF2": -0.34, "RPBE": -0.51}, {"member": "(11-20)", "r²SCAN+rVV10": -0.36, "HSE06-D3(BJ)": -0.36, "rev-vdW-DF2": -0.32, "RPBE": -0.52}], "agreement": {"margin": 0.03, "all methods but RPBE": {"on_each_member's_sign": {"agree": 2, "disagree": 0}, "on_each_pair's_order": {"agree": 0, "disagree": 0, "too_close_to_tell": 1}}, "all methods": {"on_each_member's_sign": {"agree": 2, "disagree": 0}, "on_each_pair's_order": {"agree": 0, "disagree": 0, "too_close_to_tell": 1}}, "HSE06-D3(BJ) against r²SCAN+rVV10": {"on_each_member's_sign": {"agree": 2, "disagree": 0}, "on_each_pair's_order": {"agree": 0, "disagree": 0, "too_close_to_tell": 1}, "mean_difference": -0.005, "mean_absolute_difference_as_percent_of_the_mean_size": 1.4, "mean_absolute_difference_in_changes_between_members_as_percent_of_their_mean_size": null}, "rev-vdW-DF2 against r²SCAN+rVV10": {"on_each_member's_sign": {"agree": 2, "disagree": 0}, "on_each_pair's_order": {"agree": 0, "disagree": 0, "too_close_to_tell": 1}, "mean_difference": 0.04, "mean_absolute_difference_as_percent_of_the_mean_size": 10.8, "mean_absolute_difference_in_changes_between_members_as_percent_of_their_mean_size": null}, "RPBE against r²SCAN+rVV10": {"on_each_member's_sign": {"agree": 2, "disagree": 0}, "on_each_pair's_order": {"agree": 0, "disagree": 0, "too_close_to_tell": 1}, "mean_difference": -0.145, "mean_absolute_difference_as_percent_of_the_mean_size": 39.2, "mean_absolute_difference_in_changes_between_members_as_percent_of_their_mean_size": null}}}]}